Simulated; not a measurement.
{"formula": "Sc2CrIrO8", "space_group": "Cmmm", "property": "band gap", "method": {"name": "HSE06, without phonons or spin–orbit coupling", "program": "dft", "known_error": "In our tests on 44 magnetic insulators of 3d metals, HSE06 missed the measured gap, mostly an edge of absorption, by 0.7 eV on average, and was usually too wide."}, "notes": ["Whether the gap is direct is judged in the zone of the magnetic cell, which is twice as large as the crystal's primitive cell and folds its bands.", "HSE06 with spin–orbit coupling isn't set up here for magnets.", "Spin–orbit coupling, which is left out, may change this gap.", "The remaining notes are on the crystal's structure and ground state.", "Without a U, r²SCAN can turn an insulating oxide or halide with moments into a metal.", "The magnetic orders were compared without spin–orbit coupling, which is strong on Ir, and can change which is lowest.", "r²SCAN can give a metal moments that are too large, or that the real one lacks, and can choose the wrong order."], "caution": "Some of these results are doubtful; see the notes after them.", "values": {"band_gap_eV": 1.03, "gap_type": "indirect", "least_direct_gap_eV": 1.06, "band_gap_with_spin_orbit_eV": null}, "structure": {"cell": {"a": 6.462, "b": 6.658, "c": 6.167}, "sites": [["Sc", "4k", 0, 0, 0.2453], ["Cr", "2b", 0.5, 0, 0], ["Ir", "2c", 0.5, 0, 0.5], ["O", "4g", 0.2181, 0, 0], ["O", "4h", 0.2085, 0, 0.5], ["O", "8n", 0, 0.3192, 0.2432]], "relaxed_in": "r²SCAN", "starting_structure": "a calculated one from the Alexandria database"}, "ground_state": {"method": "r²SCAN", "program": "dft", "energy_above_hull_meV_per_atom": 123, "band_gap_eV": 0.0, "band_gap_with_spin_orbit_eV": 0.0, "magnetic_order": "antiferromagnetic", "kind_of_order_is_decided_in_this_method": false}, "notes_on_the_results": {"notes": ["HSE06 can hold up moments and open a false gap in a compound of a 4d or 5d metal that is really a metal, as many ruthenates and molybdates are.", "The structure was relaxed as a metal's, since r²SCAN leaves it no gap.", "The remaining notes are on the crystal's structure and ground state.", "The magnetic order is undecided, since the lowest states are too close to rank with confidence."]}, "run_times": {"this_property": ["HSE06 single point with band energies (24 atoms, 72 k-points, bands at 7 k-points, spin-polarised): 2.6 min on 16 vCPUs (AMD EPYC)."]}}